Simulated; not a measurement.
{"formula": "Hg(NO3)(OH)", "space_group": "P2_1/c", "property": "Seebeck coefficient against doping and temperature", "of": {"carriers": "electrons"}, "method": {"name": "Boltzmann equation at a constant relaxation time, on r²SCAN's bands with spin–orbit coupling and without rVV10", "program": "The DFT code and BoltzTraP2 26.3.1", "known_error": "In our only tests with gaps over 1 eV in r²SCAN, on three oxides and TiCoSb, whose gaps reach 2.2 eV, it fell short of all 14 measured coefficients, typically by a third."}, "notes": ["BoltzTraP2 interpolated the bands from 115 k-points that symmetry leaves distinct, and misses further points near the edges by about 2 meV.", "Each mass is that of one parabolic band with as many electrons and the same conductivity or Seebeck coefficient.", "The values without an axis are for grains of all orientations side by side. In so low a symmetry the axes are the conductivity's principal ones, which are found anew at each doping and temperature.", "While one sign of carrier conducts, the coefficient depends on how the relaxation time changes with energy, and not on its length. The second set of values has scattering in proportion to the density of states, which in doped crystals missed measurements by more, nearly always falling short, and sometimes had the wrong sign.", "The highest power factor is sought among the dopings of 10¹⁷ to 10²¹ per cm³ that give the coefficient the carriers' own sign, and leave the Fermi level within 0.5 eV of the gap.", "Doping only moves the Fermi level in the static crystal's bands, which is crude at 10²¹ per cm³. Phonon drag and polarons are left out, and whether the crystal can be so doped or so heated isn't calculated.", "The remaining notes are on the crystal's structure and ground state.", "The gap in r²SCAN+rVV10 is typically 20 to 30% too narrow, by our tests."], "values": {"net_doping_per_cm3": [1e+18, 1e+19, 1e+20, 1e+21], "seebeck_coefficient_microvolt_per_K": {"300 K": [-444, -250, -90, -23], "600 K": [-535, -338, -157, -43], "900 K": [-590, -392, -204, -61]}, "seebeck_coefficient_with_scattering_by_density_of_states_microvolt_per_K": {"300 K": [-392, -203, -59, -7], "600 K": [-482, -287, -112, -12], "900 K": [-534, -337, -152, -18]}, "seebeck_coefficient_by_axis_microvolt_per_K": {"best conducting": {"300 K": [-445, -251, -92, -25], "600 K": [-537, -340, -159, -50], "900 K": [-593, -396, -207, -74]}, "second": {"300 K": [-443, -250, -90, -22], "600 K": [-534, -338, -156, -39], "900 K": [-588, -391, -202, -51]}, "third": {"300 K": [-442, -249, -89, -21], "600 K": [-532, -335, -153, -39], "900 K": [-585, -387, -198, -51]}}, "conductivity_over_relaxation_time_1e18_per_ohm_m_s": {"300 K": [0.041, 0.41, 4.0, 31], "600 K": [0.04, 0.39, 3.8, 30], "900 K": [0.038, 0.37, 3.6, 29]}, "conductivity_over_relaxation_time_by_axis_1e18_per_ohm_m_s": {"best conducting": {"300 K": [0.05, 0.5, 4.8, 40], "600 K": [0.048, 0.48, 4.7, 39], "900 K": [0.047, 0.46, 4.5, 38]}, "second": {"300 K": [0.046, 0.45, 4.3, 34], "600 K": [0.043, 0.43, 4.2, 33], "900 K": [0.041, 0.41, 4.0, 30]}, "third": {"300 K": [0.029, 0.29, 2.7, 19], "600 K": [0.027, 0.27, 2.6, 19], "900 K": [0.025, 0.25, 2.4, 18]}}, "fermi_level_above_the_conduction_band_bottom_eV": {"300 K": [-0.07, 0.0, 0.11, 0.45], "600 K": [-0.19, -0.07, 0.08, 0.44], "900 K": [-0.34, -0.16, 0.05, 0.43]}, "conductivity_mass_in_electron_masses": {"300 K": [0.68, 0.68, 0.71, 0.91], "600 K": [0.71, 0.71, 0.74, 0.93], "900 K": [0.75, 0.75, 0.77, 0.98]}, "seebeck_mass_in_electron_masses": {"300 K": [0.68, 0.68, 0.69, 0.76], "600 K": [0.69, 0.69, 0.7, 0.73], "900 K": [0.7, 0.7, 0.71, 0.69]}, "highest_power_factor_over_relaxation_time_1e10_W_per_m_K2_s": {"300 K": 3.5, "600 K": 9.5, "900 K": 17}, "doping_at_that_power_factor_per_cm3": {"300 K": 5e+19, "600 K": 1e+20, "900 K": 2e+20}, "seebeck_coefficient_at_that_power_factor_microvolt_per_K": {"300 K": -133, "600 K": -134, "900 K": -141}, "gap_of_these_bands_eV": 2.37}, "structure": {"cell": {"a": 6.517, "b": 7.163, "c": 7.621, "beta": 114.42}, "sites": [["Hg", "4e", 0.004, 0.1311, 0.2725], ["N", "4e", 0.4135, 0.159, 0.0811], ["H", "4e", 0.2754, 0.6358, 0.9502], ["O", "4e", 0.1095, 0.6305, 0.9024], ["O", "4e", 0.213, 0.1049, 0.0384], ["O", "4e", 0.4266, 0.5722, 0.2977], ["O", "4e", 0.4434, 0.2005, 0.4961]], "relaxed_in": "r²SCAN+rVV10", "starting_structure": "a calculated one from the Materials Project"}, "ground_state": {"method": "r²SCAN+rVV10", "program": "dft", "energy_above_hull_meV_per_atom": 0, "magnetic_order": "none"}, "notes_on_the_results": {"notes": ["The bands have a gap of 2.37 eV, against a gap of 2.41 eV without spin–orbit coupling.", "Within 0.3 eV of their bottom, the conduction bands have minima at Γ (one valley)."]}, "run_times": {"this_property": ["r²SCAN single point (28 atoms, 36 k-points): 7 s on 4 vCPUs (AMD EPYC 9R45).", "r²SCAN single point (28 atoms, 120 k-points): 10 s on 16 vCPUs (AMD EPYC).", "r²SCAN single point with band energies, 2 runs (28 atoms, 36 k-points): 8 s (bands at 16 k-points) and 14 s (bands at 92 k-points) on 16 vCPUs (AMD EPYC).", "r²SCAN+SOC single point with band energies, 3 runs (28 atoms, 36 k-points): from 25 s (bands at 68 k-points) to 39 s (bands at 35 k-points) on 16 vCPUs, summing to 93 s.", "BoltzTraP2, band interpolation and Boltzmann transport (28 atoms, 10 bands, 115 irreducible k-points): 7 s on 4 vCPUs (Intel Xeon).", "BoltzTraP2, band interpolation and search for valleys (28 atoms, 10 bands, 115 irreducible k-points): 3 s on 4 vCPUs (Intel Xeon).", "Together these used 34 vCPU-minutes."]}}